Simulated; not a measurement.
{"formula": "NaTa3O8", "space_group": "Ibam", "property": "point defect", "of": {"defect": "C on O's site", "site": ["O", "16k", 0.1947, 0.358, 0.2968]}, "method": {"name": "r²SCAN supercell at one k-point, searched from several starting structures in PBEsol, relaxed in VASP, given its energies by single points in our DFT code, corrected for its size, and set against HSE06's band edges", "program": "VASP 6.6.1 for the supercells' structures, with our DFT code for their energies, our DFT code for the band edges and the permittivity, and pydefect 0.10.1 for the correction", "known_error": "Twenty-four acceptors' levels were 0.26 eV from measured ones on average, and mostly too deep; formation energies were 0.5 eV off for Schottky and Frenkel pairs, nearly all in halides, and a like calculation of neutral oxygen vacancies was 0.8 eV off. All those tests but the oxygen vacancies' had VASP's energies for the supercells, and not our DFT code's. The cells weren't relaxed again in our DFT code, which would usually change the energies only slightly. A capture's relaxation and emission peak are more sensitive to that."}, "notes": ["No charge more positive than +4 was calculated, though it may reach one, so a level may be missing, and the formation energy too high. Only the nearest neighbours are listed, so longer bonds may be left out. In such a compound of Ta, HSE06's gap may be too wide as well as too narrow, and the levels' depths err with it. The edges' error also passes into the formation energies of charged states, and of those with a shallow or localised carrier.", "The remaining notes are on the crystal's structure and ground state.", "A real form can lie above another if it is made at high pressure or temperature. DFT can also misrank two forms, as r²SCAN puts rutile above anatase, and hcp Co above bcc.", "In a wide-gap oxide of Ti, V, Nb, Ta, Mo or W, the gap in r²SCAN is typically 0 to 15% below the measured edge of absorption, by our tests."], "caution": "The crystal's structure or ground state is in some doubt; see the notes after the results.", "structure": {"cell": {"a": 7.244, "b": 10.411, "c": 7.024}, "sites": [["Na", "4a", 0, 0, 0.25], ["Ta", "4b", 0.5, 0, 0.25], ["Ta", "8j", 0.2395, 0.2628, 0], ["O", "8j", 0.0112, 0.8272, 0], ["O", "8j", 0.115, 0.4298, 0], ["O", "16k", 0.1947, 0.358, 0.2968]], "relaxed_in": "r²SCAN", "starting_structure": "a measured one from the Crystallography Open Database"}, "values": {"host_band_gap_eV": 4.23, "stable_charges": [4, 2, 0, -2], "further_charges_may_be_stable": true, "transition_levels": [{"charges": "+4/+2", "above_valence_band_eV": 2.88, "below_conduction_band_eV": 1.35}, {"charges": "+2/0", "above_valence_band_eV": 2.95, "below_conduction_band_eV": 1.28}, {"charges": "0/-2", "above_valence_band_eV": 3.18, "below_conduction_band_eV": 1.05}], "formation_energy_with_fermi_level_at_valence_band_top_eV": {"+4": -7.58, "+3": -4.48, "+2": -1.81, "+1": null, "0": 4.08, "-1": 7.63, "-2": 10.44}, "formation_energy_with_fermi_level_in_mid_gap_eV": null, "growth_for_these_energies": {"favours_the_defect": "most", "chemical_potentials_from_elements_at_0_K_eV": {"C": 0.0, "O": -3.78}, "in_equilibrium_with": ["the phases into which the crystal would decompose, in its place", "elemental C", "solid Ta₂O₅ (structure by analogy)", "solid TaC from the Materials Project"]}}, "ground_state": {"method": "r²SCAN", "program": "our DFT code", "energy_above_hull_meV_per_atom": 8, "magnetic_order": "none"}, "notes_on_the_results": {"notes": ["Charges from +4 to −2 were calculated, in a supercell of 96 atoms whose images lie 10.1 Å apart. There, at one mean-value k-point, away from Γ, VASP relaxed 25 defect structures with PBEsol, and then, with r²SCAN, the best at each charge that the defect held. A relaxation stops, often at its first step in the second functional, once it is predicted to gain under 4 meV more in the first or 8 meV in the second, and that gain is counted. One that runs out of steps may have up to 50 meV left. The size correction (after Kumagai and Oba) uses a static permittivity of 22 to 74 by axis. Of three sites it is on the one that is lowest at a charge of −2, by 0.19 and 0.49 eV in PBEsol. Its other charges were started only there, and on another site its levels may differ.", "Aligned by the mean electrostatic potential, HSE06's valence-band top lies 0.71 eV below r²SCAN's, and its conduction-band bottom 0.33 eV above r²SCAN's, whose gap is 3.20 eV with the supercell's settings. These values leave out spin–orbit coupling, which hardly changes the ground state's gap. Unless it is said below, a deep level stays put while those edges move, so its depth changes by that edge's shift.", "The formation energies and levels are from single points in our DFT code with r²SCAN, at the same k-point, on the structures that VASP relaxed: the perfect cell's and the defect's at charges of +4, +3, +2, +1, 0, −1 and −2. The elements' energies are our DFT code's too, as the chemical potentials are. The structures, the spins, the orbitals that decide which states count and the relaxation that follows a capture are VASP's. So are r²SCAN's own gap and band edges above, and the energy by which the perfect crystal traps a carrier, which therefore compares only roughly with the energies here.", "The level (+4/+2) takes more than one electron at once (negative U), and there the charge +3 lies 0.22 eV higher. The level (+2/0) takes more than one electron at once, but a charge between may be stable, so a negative U isn't shown. The level (0/−2) takes more than one electron at once (negative U), and there the charge −1 lies 0.37 eV higher.", "At a charge of −2, it has 3 Ta at 1.94 to 2.13 Å and 1 O at 2.32 Å, where O had 3 Ta at 1.96 to 2.33 Å and 1 O at 2.29 Å. At a charge of 0, it has 1 O at 1.41 Å and 3 Ta at 1.96 to 2.27 Å, where O had 3 Ta at 1.96 to 2.33 Å and 1 O at 2.29 Å, and lies 0.4 Å off the site. At a charge of +2, it has 2 O at 1.43 to 1.48 Å and 2 Ta at 2.14 to 2.31 Å, where O had 3 Ta at 1.96 to 2.33 Å and 1 O at 2.29 Å (of which 1 Ta is now 3.26 Å away and 1 O is now 2.98 Å away), and lies 1.4 Å off the site, and one Ta atom has moved 0.8 Å away from the defect's site. At a charge of +4, it has 2 O at 1.30 Å and 1 Ta at 2.20 Å, where O had 3 Ta at 1.96 to 2.33 Å and 1 O at 2.29 Å (of which 2 Ta are now 2.62 to 2.88 Å away and 1 O is now 2.57 Å away), and lies 0.9 Å off the site, and one O atom has moved 1.8 Å towards the defect's site.", "These energies put the crystal 6 meV per atom above its competing phases of other formulas, which is within the functional's error, so it is taken as level with them, which narrows the chemical potentials' range or fixes them.", "O₂ is taken as no richer than at 1000 K and 1 bar, and all else is at 0 K. With the Fermi level near enough to the valence-band top its energy is below zero, so it would form until it had pushed the Fermi level back.", "With two or more holes, this defect may have a lower structure than the search found, since the atoms around it can then bond or move in more ways than were tried. So the values that this is likeliest to change aren't given, and the others are for the structures that were found.", "The remaining notes are on the crystal's structure and ground state.", "The crystal lies 8 meV per atom above another structure of this formula, one built by analogy with a form of LiTa₃O₈, in space group C2/c."]}, "run_times": {"this_property": ["Our DFT code, r²SCAN single point, 9 runs: from 17 s (24 atoms, 48 k-points) to 91 s (96 atoms, 1 k-point) on 4 vCPUs (Intel Xeon), summing to 6.2 min.", "Our DFT code, HSE06 single point with band energies (24 atoms, 3×3×3 k-mesh, bands at 3 k-points): 69 s on 16 vCPUs (Intel Xeon).", "Our DFT code, r²SCAN single point with band energies (24 atoms, 4×4×4 k-mesh, bands at 4 k-points): 18 s on 4 vCPUs (Intel Xeon).", "Our DFT code, r²SCAN DFPT Γ-point phonons, permittivity and Born charges with their ground state (24 atoms, 48 k-points, further k-points of its own for the field's response): 2.7 min on 4 vCPUs (Intel Xeon 6975P-C).", "pydefect, finite-size charge corrections, 29 runs: 2 to 3 s each on 4 vCPUs (AMD EPYC), summing to 69 s.", "Its runs, timed or not, include those on the perfect crystal, and any on an element, but not those behind its hull of competing phases."]}}